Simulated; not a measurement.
{"formula": "KNa2BiI6", "space_group": "C2", "property": "Bader charges", "method": {"name": "r²SCAN+rVV10, with Bader's analysis of the density", "program": "our DFT code", "known_error": "In our tests on over 100 crystals, our DFT code's and VASP's mean charges of an element differed by 0.01 e in the median, and by about 0.3 e at most, in perchlorates, where our DFT code's match a calculation with all the electrons."}, "notes": ["A Bader charge is not an oxidation state: in a salt it's usually smaller, and in an alloy it also counts how the atoms share the space.", "Our own script averages the atoms' charges, and gives any maximum of the density on a bond between two like atoms of a non-metal or metalloid to those atoms.", "The values leave out spin–orbit coupling.", "The remaining notes are on the crystal's structure and ground state.", "Without spin–orbit coupling, the gap in r²SCAN+rVV10 of a compound of Pb, Bi or Po can be far wider than the real one, as it is in PbTe and Bi₂Te₃.", "With spin–orbit coupling a gap in r²SCAN+rVV10 is usually too narrow, so it needn't be nearer the real one than the gap without."], "values": {"mean_charges_e": {"K": 0.81, "Na": 0.87, "Bi": 1.21, "I": -0.63}, "mean_basin_volumes_Å3": {"K": 21.8, "Na": 10.3, "Bi": 24.7, "I": 54.7}}, "structure": {"cell": {"a": 8.169, "b": 13.625, "c": 7.747, "beta": 111.04}, "sites": [["K", "2a", 0, 0, 0], ["Na", "2a", 0, 0.6687, 0], ["Na", "2b", 0, 0.4984, 0.5], ["Bi", "2a", 0, 0.331, 0], ["I", "4c", 0.2273, 0.494, 0.2515], ["I", "4c", 0.2206, 0.3227, 0.7484], ["I", "4c", 0.2336, 0.681, 0.7439]], "relaxed_in": "r²SCAN+rVV10", "starting_structure": "a calculated one, made by putting other elements into a structure from the Materials Project or the Crystallography Open Database and relaxing it with the learned potential PET-OMat"}, "ground_state": {"method": "r²SCAN+rVV10", "program": "our DFT code", "energy_above_hull_meV_per_atom": 26, "magnetic_order": "none"}, "run_times": {"this_property": ["Our DFT code, r²SCAN+rVV10 single point with Bader charges (10 atoms, 96 k-points): 13 s on 16 vCPUs (Intel Xeon)."]}}